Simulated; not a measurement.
{"material": "amorphous Hf₂Si₂O₅N₂", "defect": "Ti in place of Hf", "method": "These results are calculated by density functional theory, in the hybrid HSE06 unless a key names another functional. The film is modelled by 6 periodic cells, with no surface, which were chosen from 12 for a low energy, a wide gap and few dangling bonds. First the learned potential PET-MAD-S 1.6 quenched them from the melt at about 70 K/ps, with springs to keep hot anions from pairing. r²SCAN then aged each by keeping whichever of over 100 local disturbances lowered it, and r²SCAN+rVV10 relaxed it to zero stress. Plain r²SCAN then relaxed its atoms once more. Each site is a random Hf atom of a cell. The film only relaxes about the defect, and isn't melted or annealed with it, so an impurity that was there during growth may be bonded otherwise. Our plane-wave PAW DFT code relaxed each charge at fixed volume and spin, first in r²SCAN (500 eV) from distorted starts and from the neighbouring charges' structures, and then in HSE06 (450 eV) from the best of those, at Γ. Spin–orbit coupling and zero-point motion are left out. Charged cells have Kumagai and Oba's correction, and vertical levels that of Gake et al., both in our own code, with the film's dielectric constants from perturbation theory in r²SCAN, at Γ in one to three of its cells.", "known_error": "In our tests, mostly on vacancies, H and main-group guests in oxides and nitrides, a site's thermodynamic level in HSE06 moved by 0.05 eV in VASP at the same structures (root mean square), by 0.2 in a cell four times as large, and by 0.2 with 60% more starts, which moved a mean of six sites by 0.1. Most hardly moved, and a few by 1 eV or more. Those starts moved HSE06's vertical levels by 0.4 eV, and formation energies in both HSE06 and r²SCAN by 0.2, apart from two sites in Si₃N₄. Where we compared them, HSE06's gaps of such cells lay from about 1.5 eV under measured ones (SiO₂ and AlN) to about 1 over (Nb₂O₅), so whether a level near an edge is in a real film's gap isn't settled.", "check_against_measurements": "We found no measured level of an identified defect in an amorphous nitride. In HSE06, eleven vertical levels in amorphous oxides were 0.9 eV from measured absorption, photoemission and detrapping energies (root mean square), which misses our bar of 0.6, though an absorption also has the attraction that these leave out. The error in a change was 1.2 eV, against 2.1 for predicting none. HSE06's thermodynamic levels in two silicate glasses failed against redox potentials in melts: under 80% of pairs were in order, and changes were worse than predicting none. A melt compensates each charge and these cells don't, and the errors follow the defect's charge, by about 1 eV for each unit.", "definitions": "A level is the Fermi level at which two relaxed charges are equal in energy, whatever barrier lies between them. A vertical level keeps the atoms of its first charge, and has no attraction between electron and hole. Each method's edges are its own highest filled and lowest empty levels of the same cell with nothing added. They can be tail states, and they and the film's own traps can lie on the miscoordinated atoms that a fast quench leaves. U is the level at which a charge gains an electron less that at which it loses one. It is given only at sites where every carrier is on or beside the defect, and the spin on the Ti changes in both steps with no bond between anions made or broken, so its mean needn't be the difference of the mean levels. A carrier counts as spread if under about half of it lies in a sphere of 15 atoms' volume. So small a cell can't hold a shallow, hydrogen-like state. A state with no unpaired electron is spin-restricted. Each method has its own state of each charge, which is the lowest that it found, except that one with a spread carrier has to be 0.7 eV lower to count, and one with a carrier trapped elsewhere 0.5 eV. Charges that weren't tried can be lower, as the film itself can trap further carriers. A bond is any contact within 0.45 Å of the covalent radii's sum that no third atom bridges at over 80°. Formation energies have the Fermi level at the method's own valence edge, and exchange atoms with ω-Ti and hcp Hf. They leave out what the glass itself gained, where undoing the defect shows a gain. If the Ti held all the change, its formal valence would be the charge plus 4. An atom's spin or share is that in its Voronoi cell.", "charges_tried": ["+1", "0", "−1", "−2"], "site": "3 of 6", "place_angstrom": [8.42, 5.91, 7.16], "bonds_of_the_Hf_that_was_there_in_r2scan": "N at 2.15, N at 2.17, O at 2.17, O at 2.21, O at 2.27, O at 2.33, N at 2.42, O at 2.61 Å", "the_host_cells_atoms_by_number_of_bonds_in_r2scan": {"Hf": {"5": 3, "6": 10, "7": 6, "8": 1}, "N": {"3": 8, "4": 12}, "O": {"2": 19, "3": 29, "4": 2}, "Si": {"4": 20}}, "structure_before_relaxing_made_from_the_r2scan_host": {"lattice_angstrom": [[11.173, -0.176, -0.069], [-0.179, 10.905, -0.076], [-0.07, -0.076, 11.481]], "positions_angstrom": {"Hf1": [9.82, 8.28, 0.69], "Hf2": [6.39, 10.63, 3.7], "Hf3": [3.21, 0.43, 2.74], "Hf4": [1.34, 8.07, 3.59], "Hf5": [1.79, 8.19, 10.33], "Hf6": [5.56, 7.29, 6.98], "Hf7": [5.02, 3.92, 2.46], "Hf8": [0.6, 6.17, 7.95], "Hf9": [10.5, 5.46, 2.31], "Hf10": [3.77, 10.14, 5.66], "Hf11": [1.84, 3.45, 2.27], "Hf12": [9.34, 8.34, 8.86], "Hf13": [0.58, 10.73, 4.97], "Hf14": [7.4, 6.37, 3.82], "Hf15": [4.96, 10.08, 8.61], "Hf16": [9.96, 3.58, 8.81], "Hf17": [3.8, 6.68, 1.12], "Hf18": [6.39, 7.44, 10.22], "Hf19": [0.14, 4.32, 5.33], "N20": [3.0, 10.17, 9.88], "N21": [1.26, 10.11, 2.89], "N22": [10.41, 0.23, 6.31], "N23": [4.33, 10.01, 3.67], "N24": [6.77, 5.69, 5.77], "N25": [5.77, 7.52, 0.62], "N26": [3.21, 7.57, 2.92], "N27": [-0.15, 3.75, 3.24], "N28": [8.05, 8.77, 10.76], "N29": [10.16, 4.67, 6.95], "N30": [0.41, 4.94, 9.56], "N31": [5.6, 9.84, 10.6], "N32": [5.9, 3.23, 7.0], "N33": [0.13, 6.4, 4.53], "N34": [2.65, 0.86, 4.87], "N35": [6.21, 8.26, 3.45], "N36": [6.58, 3.26, 1.05], "N37": [10.32, 7.41, 7.2], "N38": [2.17, 6.42, 11.23], "N39": [5.38, 3.5, 9.83], "O40": [4.33, 7.89, 5.35], "O41": [5.39, 3.59, 4.41], "O42": [4.85, 5.0, 0.46], "O43": [5.8, 5.7, 2.91], "O44": [6.05, 0.85, 8.27], "O45": [3.55, 0.02, 7.58], "O46": [10.53, 1.79, 8.65], "O47": [4.35, 5.33, 6.32], "O48": [3.27, 4.53, 8.61], "O49": [7.12, 5.39, 10.91], "O50": [9.33, 2.32, 4.76], "O51": [8.28, 7.71, 2.04], "O52": [7.72, 0.86, 0.13], "O53": [3.26, 2.95, 6.56], "O54": [5.73, 0.74, 5.55], "O55": [3.17, 4.92, 2.18], "O56": [9.19, 3.77, 10.67], "O57": [1.89, 7.54, 8.53], "O58": [3.61, 2.39, 2.49], "O59": [2.57, 3.73, 10.94], "O60": [8.31, -0.14, 4.65], "O61": [9.6, 10.22, 8.66], "O62": [3.36, 8.66, 0.29], "O63": [2.17, 3.65, 4.31], "O64": [8.97, 2.17, 2.0], "O65": [6.62, 1.28, 2.65], "O66": [8.96, 6.23, 9.4], "O67": [0.69, 4.64, 0.92], "O68": [8.75, 5.17, 3.04], "O69": [10.76, 0.79, 3.36], "O70": [9.62, 6.13, 0.47], "O71": [10.89, 8.16, 10.39], "O72": [1.35, 1.44, 1.63], "O73": [0.79, 2.49, 5.97], "O74": [1.96, 9.22, 5.37], "O75": [1.73, 5.15, 6.59], "O76": [4.94, 7.91, 8.85], "O77": [6.12, 5.7, 8.39], "O78": [7.99, 1.48, 6.75], "O79": [5.44, 9.36, 6.83], "O80": [8.77, 7.02, 5.28], "O81": [7.54, 7.78, 7.85], "O82": [10.33, 10.18, 1.06], "O83": [6.92, 9.84, 1.54], "O84": [10.72, 8.76, 4.64], "O85": [3.07, 1.92, 9.27], "O86": [7.95, 4.03, 8.35], "O87": [1.12, 0.15, 8.35], "O88": [0.06, 7.61, 2.02], "O89": [4.17, 0.23, 1.01], "Si90": [2.61, 0.43, 8.86], "Si91": [5.66, 4.38, 5.75], "Si92": [6.31, 4.06, 8.46], "Si93": [2.3, 2.42, 5.38], "Si94": [6.02, 4.16, 11.29], "Si95": [10.72, 0.36, 7.96], "Si96": [0.38, 0.22, 2.14], "Si97": [9.03, 0.92, 5.64], "Si98": [1.39, 4.95, 10.96], "Si99": [10.34, 7.39, 5.42], "Si100": [8.78, 5.3, 10.76], "Si101": [3.14, 4.48, 7.02], "Si102": [9.96, 2.28, 3.25], "Si103": [7.15, 10.2, -0.09], "Si104": [4.07, 10.05, -0.21], "Si105": [6.72, 8.21, 1.81], "Si106": [4.5, 8.25, 3.76], "Si107": [7.47, 1.9, 1.4], "Si108": [3.61, 3.38, 9.73], "Si109": [6.37, 1.56, 6.84], "Ti110": [8.42, 5.91, 7.16]}}, "gap_in_hse06_ev": 4.3, "gap_in_r2scan_ev": 3.34, "levels": [{"charges": "+1/0", "above_valence_edge_in_hse06_ev": 0.39, "below_conduction_edge_in_hse06_ev": 3.92, "above_valence_edge_in_r2scan_ev": -0.15, "notes_on_hse06": ["Here the spin changes on the atoms beside the Ti, and hardly on the Ti itself."]}, {"charges": "0/−1", "above_valence_edge_in_hse06_ev": 2.36, "below_conduction_edge_in_hse06_ev": 1.94, "above_valence_edge_in_r2scan_ev": 2.03}, {"charges": "−1/−2", "above_valence_edge_in_hse06_ev": 3.79, "below_conduction_edge_in_hse06_ev": 0.51, "above_valence_edge_in_r2scan_ev": 3.13}], "vertical_levels": [{"from_charge": "+1", "to_charge": "0", "above_valence_edge_in_hse06_ev": 1.8, "below_conduction_edge_in_hse06_ev": 2.5}, {"from_charge": "0", "to_charge": "−1", "above_valence_edge_in_hse06_ev": 3.33, "below_conduction_edge_in_hse06_ev": 0.97}, {"from_charge": "−1", "to_charge": "0", "above_valence_edge_in_hse06_ev": 1.41, "below_conduction_edge_in_hse06_ev": 2.89}, {"from_charge": "−1", "to_charge": "−2", "above_valence_edge_in_hse06_ev": 4.68, "below_conduction_edge_in_hse06_ev": -0.38, "notes_on_hse06": ["Here it lies within the conduction band."]}, {"from_charge": "−2", "to_charge": "−1", "above_valence_edge_in_hse06_ev": 2.85, "below_conduction_edge_in_hse06_ev": 1.45}], "u_by_charge_in_hse06_ev": {"−1": 1.43}, "states_in_hse06": [{"charge": "+1", "unpaired_electrons": 1, "carriers": "on or beside the defect", "lowest_of_the_charges_tried_at_fermi_levels": "below 0.39 eV", "formation_energy_in_r2scan_ev": 1.72, "correction_included_in_hse06_ev": -0.03, "bonds_of_the_added_Ti": "O at 1.97, N at 1.98, N at 2.02, O at 2.05, O at 2.13, N at 2.36, O at 2.54 Å", "atoms_with_most_spin": [{"atom": "N37", "spin": 0.47, "from_the_added_atom_angstrom": 2.4, "bonds": "Si at 1.78, Hf at 2.13, Hf at 2.35, Ti at 2.36 Å"}, {"atom": "N29", "spin": 0.45, "from_the_added_atom_angstrom": 2.0, "bonds": "Ti at 2.02, Hf at 2.25, Hf at 2.27, Hf at 2.34 Å"}], "other_minima": [{"uncorrected_energy_over_this_in_hse06_ev": -0.48, "unpaired_electrons": 1, "carriers": "some trapped elsewhere in the film"}], "unpaired_electrons_tried_in_either_method": [1], "starts": {"HSE06": 4, "r²SCAN": 14}, "largest_force_ev_per_angstrom": 0.038, "relaxed_positions_of_atoms_that_moved_over_0.15_angstrom": {"Hf8": [0.77, 6.14, 7.98], "N29": [10.13, 4.9, 6.89], "N37": [10.41, 7.22, 7.14], "O46": [10.3, 1.82, 8.6], "O61": [9.67, 10.11, 8.55], "O73": [0.8, 2.63, 6.15], "O77": [5.89, 5.75, 8.47], "O81": [7.63, 7.61, 7.74], "O86": [7.93, 4.28, 8.23], "O87": [1.09, 0.32, 8.44], "Ti110": [8.41, 5.96, 7.01]}}, {"charge": "0", "unpaired_electrons": 0, "lowest_of_the_charges_tried_at_fermi_levels": "above 0.39 eV and below 2.36 eV", "formation_energy_in_r2scan_ev": 1.57, "bonds_of_the_added_Ti": "N at 1.96, O at 1.99, N at 2.01, O at 2.03, O at 2.24, N at 2.34 Å", "unpaired_electrons_tried_in_either_method": [0], "starts": {"HSE06": 2, "r²SCAN": 8}, "largest_force_ev_per_angstrom": 0.022, "relaxed_positions_of_atoms_that_moved_over_0.15_angstrom": {"Hf18": [6.54, 7.28, 10.22], "N31": [5.52, 10.07, 10.67], "O49": [7.09, 5.27, 10.99], "O66": [8.73, 6.45, 9.69], "O73": [0.81, 2.59, 6.12], "O76": [5.17, 8.01, 8.92], "O77": [5.88, 5.74, 8.51], "O81": [7.65, 7.58, 7.68], "O86": [7.94, 4.31, 8.31], "O89": [3.99, 0.23, 1.05], "Ti110": [8.53, 5.94, 6.89]}}, {"charge": "−1", "unpaired_electrons": 1, "carriers": "on or beside the defect", "lowest_of_the_charges_tried_at_fermi_levels": "above 2.36 eV and below 3.79 eV", "formation_energy_in_r2scan_ev": 3.6, "correction_included_in_hse06_ev": 0.26, "bonds_of_the_added_Ti": "O at 2.03, N at 2.03, N at 2.14, O at 2.15, N at 2.30, O at 2.46 Å", "atoms_with_most_spin": [{"atom": "Ti110", "spin": 0.88}], "unpaired_electrons_tried_in_either_method": [1], "starts": {"HSE06": 1, "r²SCAN": 8}, "largest_force_ev_per_angstrom": 0.027, "relaxed_positions_of_atoms_that_moved_over_0.15_angstrom": {"Hf18": [6.56, 7.26, 10.19], "N31": [5.52, 10.1, 10.66], "O49": [7.09, 5.25, 11.01], "O66": [8.7, 6.46, 9.75], "O76": [5.16, 8.0, 8.94], "O77": [5.92, 5.72, 8.51], "O81": [7.61, 7.66, 7.72], "O86": [7.94, 4.18, 8.43], "O89": [3.97, 0.24, 1.02], "Ti110": [8.6, 5.96, 6.87]}}, {"charge": "−2", "unpaired_electrons": 2, "carriers": "on or beside the defect", "lowest_of_the_charges_tried_at_fermi_levels": "above 3.79 eV", "formation_energy_in_r2scan_ev": 6.74, "correction_included_in_hse06_ev": 0.77, "bonds_of_the_added_Ti": "N at 2.13, N at 2.17, O at 2.20, N at 2.31, O at 2.33, O at 2.55 Å", "atoms_with_most_spin": [{"atom": "Ti110", "spin": 1.59}], "other_minima": [{"uncorrected_energy_over_this_in_hse06_ev": 0.57, "unpaired_electrons": 0}], "unpaired_electrons_tried_in_either_method": [0, 2], "starts": {"HSE06": 2, "r²SCAN": 15}, "largest_force_ev_per_angstrom": 0.047, "relaxed_positions_of_atoms_that_moved_over_0.15_angstrom": {"Hf6": [5.72, 7.27, 7.02], "Hf12": [9.32, 8.22, 8.73], "Hf18": [6.57, 7.26, 10.17], "N29": [10.29, 4.58, 6.96], "N31": [5.52, 10.11, 10.65], "O49": [7.08, 5.24, 11.02], "O66": [8.7, 6.47, 9.79], "O76": [5.14, 7.99, 8.94], "O77": [5.95, 5.71, 8.51], "O80": [8.76, 7.26, 5.08], "O89": [3.96, 0.25, 1.0], "Ti110": [8.63, 5.9, 6.8]}}]}